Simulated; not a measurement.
{"formula": "TaNi2Pt", "space_group": "Cmcm", "property": "relaxed structure and formation energy", "method": {"name": "r²SCAN", "program": "dft", "known_error": "On alloys and other crystals with few anions or none in our tests, it missed measured formation enthalpies by 0.05 eV per atom and volumes by 1.5% on average. Its competing phases and elements may have used any of our builds. Put on one zero, their energies agreed within 0.13 meV per atom in nine of ten, but about one magnetic run in fifty ended in another state."}, "notes": ["A learned potential took the relaxation's first steps, and DFT finished it. No distortion of lower symmetry was looked for, except any that an order of spins or orbitals brings, so the crystal may be unstable against one.", "The values with spin–orbit coupling rest on a further run, with no atom moved. All the others leave it out.", "The hull is built from a list of measured and predicted phases of these elements, in the same method. Most of those were relaxed by a learned potential and then loosely by DFT, which in a few left the potential's cell as it was.", "In our tests the cohesive energies of 22 transition metals missed by 0.4 eV per atom on average, and a compound carries its elements' errors in proportion.", "The states at the Fermi level are averaged over about 0.1 eV.", "The formation energy is relative to bcc Ta, ferromagnetic fcc Ni and fcc Pt."], "values": {"formation_energy_eV_per_atom": -0.512, "energy_above_hull_meV_per_atom": 25, "cohesive_energy_eV_per_atom": 6.25, "band_gap_eV": 0.0, "states_at_fermi_level_per_eV_per_atom": 0.49, "unenhanced_sommerfeld_coefficient_mJ_per_K2_per_mol_of_atoms": 1.15, "density_g_per_cm3": 15.45, "volume_Å3_per_atom": 13.25, "magnetic_order": "none", "formation_energy_with_spin_orbit_eV_per_atom": -0.514, "band_gap_with_spin_orbit_eV": 0.0, "states_at_fermi_level_with_spin_orbit_per_eV_per_atom": 0.49, "dimensions_of_bonding": 3, "is_polar": false, "nearest_neighbours_Å": {"Ta–Ni": 2.54, "Ni–Pt": 2.58}, "neighbours": {"Ta": "8 Ni (2 at 2.54, 4 at 2.66 and 2 at 2.70 Å) and 4 Pt (2 at 2.68 and 2 at 2.70 Å) [anticuboctahedron]", "Ni": "4 Ta (1 at 2.54, 2 at 2.66 and 1 at 2.70 Å), 4 Pt (1 at 2.58, 1 at 2.66 and 2 at 2.70 Å) and 4 Ni (1 at 2.61, 2 at 2.62 and 1 at 2.75 Å) [anticuboctahedron]", "Pt": "8 Ni (2 at 2.58, 2 at 2.66 and 4 at 2.70 Å) and 4 Ta (2 at 2.68 and 2 at 2.70 Å) [anticuboctahedron]"}, "shortest_distances_of_other_pairs_Å": {"Ta–Ta": 3.65, "Pt–Pt": 3.65}, "lowest_mixture_of_other_formulas": [{"formula": "TaNi3", "space_group": "I4/mmm", "share_of_atoms": 0.5, "formation_energy_eV_per_atom": -0.341, "structure_is_from": "the Materials Project"}, {"formula": "TaNiPt2", "space_group": "Pmmn", "share_of_atoms": 0.5, "formation_energy_eV_per_atom": -0.699, "structure_is_from": "OQMD"}], "energy_above_that_mixture_meV_per_atom": 8}, "structure": {"cell": {"a": 5.368, "b": 8.995, "c": 4.392}, "sites": [["Ta", "4c", 0, 0.1622, 0.25], ["Ni", "8g", 0.2436, 0.9201, 0.25], ["Pt", "4c", 0, 0.6623, 0.25]], "relaxed_in": "r²SCAN", "before_relaxation": {"source": "a calculated one from the Alexandria database", "space_group": "Cmcm", "cell": {"a": 5.415, "b": 9.092, "c": 4.432}, "sites": [["Ta", "4c", 0, 0.1626, 0.25], ["Ni", "8g", 0.2437, 0.92, 0.25], ["Pt", "4c", 0, 0.6628, 0.25]]}}, "notes_on_the_results": {"notes": ["The crystal lies 25 meV per atom above another structure of this formula, one from our own calculations in space group Pmn2_1. That structure has a formation energy of −0.537 eV per atom and 13.3 Å³ per atom, and is listed with 8 atoms in its primitive cell. On its own mesh of k-points, that structure's gap is zero in r²SCAN.", "No lower state came from starting with parallel spins."]}, "run_times": {"relaxation_and_ground_state": ["The learned potential PET-OMat, first guess at the structure, which DFT may not use (8 atoms): 10 s on 4 vCPUs (Intel Xeon).", "r²SCAN single point, 5 runs (8 atoms): from 8 s (96 k-points, spin-polarised) to 25 s (864 k-points) on 4 vCPUs, summing to 75 s.", "r²SCAN relaxation (8 atoms, 360 k-points, 5 steps): 9 s on 16 vCPUs (AMD EPYC).", "r²SCAN single point with band energies (8 atoms, 420 k-points, bands at 315 k-points): 13 s on 16 vCPUs (AMD EPYC).", "r²SCAN single point with density of states (8 atoms, 216 k-points, 1,728-point k-mesh for the density of states): 13 s on 16 vCPUs (AMD EPYC).", "r²SCAN+SOC single point with density of states (8 atoms, 216 k-points, 1,728-point k-mesh for the density of states): 21 s on 16 vCPUs (AMD EPYC).", "Together these used 21 vCPU-minutes."]}}